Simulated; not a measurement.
{"material": "amorphous Si₆₁La₃₉ oxide", "nominal_atomic_percent": {"La": 13.9, "O": 64.35, "Si": 21.75}, "how_its_cells_were_made": "The learned potential PET-MAD-S 1.6 cooled 6 melts of about 101 atoms (starting temperature 3700 to 4300 K) at 81 to 96 K/ps, with its pressure corrected to DFT's, to 45% of their starting temperature, and then to 300 K in a few ps. VASP, in r²SCAN+rVV10 without spin, then relaxed each glass's atoms and volume at 0 K. Springs kept the hot anions from pairing. So fast a quench leaves more disorder than a real glass has, and the composition may really crystallise or unmix.", "cell": "Number 3 of 6. One cell's values scatter about the glass's.", "atoms_in_the_cell": {"La": 14, "O": 65, "Si": 22}, "structure": {"method": "A learned potential's quench, last relaxed in r²SCAN+rVV10 by our DFT code.", "cubic_cell_side_angstrom": 11.309, "positions_angstrom": {"La": [[8.41, 6.78, 7.83], [1.36, 3.08, 10.99], [2.74, 2.99, 3.43], [5.94, 0.96, 1.62], [2.2, 0.54, 6.61], [11.2, 8.55, 3.41], [11.06, 9.46, 7.7], [8.83, 3.12, 5.72], [8.02, 3.06, 9.69], [7.46, 10.73, 9.17], [3.37, 4.96, 8.27], [3.86, 7.45, 2.92], [7.37, 9.93, 5.46], [0.32, 6.6, 10.67]], "O": [[0.26, 8.87, 9.94], [0.56, 11.09, 3.0], [3.68, 7.82, 5.15], [9.09, 1.09, 8.7], [0.85, 2.26, 2.18], [4.94, 1.12, 6.03], [1.5, 2.72, 5.47], [3.91, 2.77, 10.07], [4.05, 0.95, 8.31], [6.08, 3.05, 0.29], [9.97, 0.98, 1.55], [7.87, 1.03, 11.26], [6.05, 7.04, 9.13], [1.68, 7.14, 1.64], [8.81, 9.2, 7.88], [0.88, 10.59, 0.46], [11.1, 6.03, 3.11], [2.2, 9.35, 6.91], [10.66, 8.51, 1.09], [0.71, 4.78, 1.06], [2.36, 5.3, 3.3], [4.0, 7.56, 7.75], [10.66, 2.7, 9.84], [4.78, 3.43, 7.4], [9.33, 4.07, 3.66], [5.14, 0.41, 10.78], [10.3, 1.41, 4.11], [9.22, 6.75, 10.29], [8.01, 10.53, 1.78], [8.79, 0.55, 5.98], [5.93, 6.43, 3.42], [7.89, 7.78, 1.19], [0.44, 0.45, 8.53], [0.11, 11.03, 5.87], [3.37, 9.5, 0.26], [6.75, 2.73, 5.25], [9.24, 5.49, 1.3], [9.58, 10.02, 4.36], [2.59, 0.63, 10.53], [6.45, 0.29, 4.0], [7.15, 8.73, 3.34], [4.73, 5.09, 10.46], [10.9, 6.8, 8.07], [8.31, 4.45, 7.88], [7.07, 5.71, 11.16], [10.77, 2.48, 7.17], [6.55, 1.6, 8.31], [4.96, 7.47, 0.21], [2.27, 9.31, 3.3], [2.74, 0.52, 4.36], [2.93, 0.2, 1.82], [0.11, 4.85, 6.33], [4.92, 2.21, 3.42], [11.12, 7.57, 5.64], [4.77, 9.29, 9.64], [9.67, 10.48, 10.94], [3.52, 3.56, 1.13], [8.72, 6.66, 3.57], [6.7, 9.46, 11.16], [1.96, 6.62, 6.82], [7.38, 7.45, 5.6], [1.8, 3.26, 7.96], [1.85, 5.13, 9.92], [5.41, 9.47, 1.71], [6.13, 9.28, 7.49]], "Si": [[5.72, 6.37, 10.61], [8.91, 0.11, 0.73], [2.46, 10.81, 0.4], [2.2, 10.89, 3.2], [5.23, 8.37, 8.43], [5.78, 1.61, 4.66], [5.01, 9.17, 0.0], [2.93, 7.97, 6.53], [7.21, 7.18, 3.99], [1.2, 5.73, 2.27], [10.05, 0.09, 5.09], [5.21, 1.9, 7.47], [9.56, 5.44, 2.93], [0.33, 6.45, 6.66], [4.02, 1.13, 9.92], [11.09, 1.2, 2.69], [11.02, 9.58, 11.27], [4.63, 3.64, 11.31], [10.63, 1.6, 8.62], [0.77, 3.39, 6.73], [8.41, 6.52, 0.35], [7.09, 9.13, 1.64]]}}, "density": {"method": "The volume that VASP's r²SCAN+rVV10 gave after the learned potential's quench.", "known_error": "It was 4% from the measured density (root mean square) in 45 oxide glasses and dense films.", "g_per_cm3": 4.14}, "thermal_conductivity": {"method": "Calculated by the harmonic theory of Allen and Feldman, in r²SCAN+rVV10 without spin, by our plane-wave PAW DFT code. That relaxed the cell's atoms again at its volume, to 0.003 eV/Å, and found its force constants by perturbation theory, at 500 eV and Γ. They were interpolated to 4×4×4 wavevectors, with the long-ranged forces of the Born charges. A mode's diffusivity sums its couplings to the others by the heat flux, and we gave that sum's delta function a Gaussian's standard deviation of 1.2 meV, which is four spacings of the lower half of the modes. The modes have Bose–Einstein statistics, and the structure is frozen at every temperature. Anharmonicity, the long free paths of sound waves, any electrons' heat and a film's interfaces are left out.", "known_error": "It usually reads low, and it failed its check on films. For about 55 bulk oxide glasses at room temperature, it gave a median 0.8 of the measured value, and 0.65 to 1.1 for eight in ten. About a quarter of those were measured as diffusivities, which we multiplied by our own heat capacities. For 19 oxide and nitride films the median was 0.8 too, but that range was 0.5 to 1.6, and it predicted the changes between one laboratory's films no better than assuming none. In–Zn and In–Ga–Zn oxides read 0.45 to 0.75, and no oxide of Hf or Zr could be checked. Other temperatures are nearly unchecked, and the cold values can be much lower still, as Si₃N₄'s was at 100 K.", "at_300_k_w_per_m_k": 0.656, "along_x_y_and_z_at_300_k_w_per_m_k": [0.695, 0.635, 0.636], "by_temperature_w_per_m_k": {"100 K": 0.367, "150 K": 0.483, "200 K": 0.561, "250 K": 0.615, "300 K": 0.656, "400 K": 0.71, "500 K": 0.743, "600 K": 0.765}}, "dielectric_response": {"method": "Perturbation theory in r²SCAN+rVV10 by our DFT code, on a shifted 2×2×2 mesh, with the ions' part from the harmonic modes at Γ. One soft mode can dominate that part in a cell.", "known_error": "These weren't themselves checked against measurements. In 356 oxide cells both constants were a median 2% above those of a method in VASP, whose static constant erred by about 25% against measured oxides. That one was 1.6 to 1.8 times too high for five of nine films with much La or Zr, and only 0.4 to 0.6 of the four highest measured constants, those of Nb₂O₅, SrTa₂O₆, LaLuO₃ and a bismuth borate.", "electronic_dielectric_constant": 3.03, "static_dielectric_constant": 11.3, "mean_born_charges_e": {"La": 4.01, "O": -1.96, "Si": 3.24}}, "run_times": ["r²SCAN+rVV10 relaxation, perturbation theory with a field and Allen–Feldman sums in our DFT code (101 atoms): 549 s on 16 vCPUs (AMD EPYC)."]}